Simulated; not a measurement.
{"formula": "Ba2In5Sn3", "space_group": "Ibam", "property": "Mössbauer parameters", "of": {"nucleus": "119Sn"}, "method": {"name": "r²SCAN", "program": "dft", "known_error": "In our tests its isomer shifts missed 27 measured ones by 0.12 mm/s on average, and its splittings were typically a quarter off, and too large for tin(II)."}, "notes": ["The parameters are for atoms at rest. Velocities are for the γ ray of 23.87 keV. The splitting has the sign of eQVzz, for the excited level's tabulated quadrupole moment Q of −132 mb (Stone, IAEA, INDC(NDS)-0833, 2021). A site's number counts its element's sites in the structure's order.", "The isomer shift is against CaSnO₃ or SnO₂, from the density at the nucleus by a straight line that is fitted to the measured shifts of 27 sites. How well it ranks similar crystals hasn't been tested.", "Spin–orbit coupling is left out, which can move the gradients at and beside In and Sn. In our tests it moved some heavy elements' by next to nothing, and Bi's in Bi₂Se₃ by over half.", "The remaining notes are on the crystal's structure and ground state.", "r²SCAN puts grey tin, the reference for Sn, about 0.1 eV per atom too far below white tin, the metal (against the real difference in Mehl et al., arXiv:2010.07168). So a metal's formation energy can be about 0.1 eV too high for each Sn atom, as our fit to measured intermetallics also finds, with a wide scatter. That changes its energy above the hull only where elemental Sn is a competing phase."], "values": {"sites": {"Sn1": {"isomer_shift_mm_per_s": 2.42, "quadrupole_splitting_mm_per_s": 1.12, "Vzz_1e21_V_per_m2": -13.4, "asymmetry": 0.2, "Vzz_axis": "along a"}, "Sn2": {"isomer_shift_mm_per_s": 2.04, "quadrupole_splitting_mm_per_s": 0.28, "Vzz_1e21_V_per_m2": -3.43, "asymmetry": 0.1, "Vzz_axis": "towards a neighbouring In"}}, "mean_isomer_shift_mm_per_s": 2.17}, "structure": {"cell": {"a": 11.209, "b": 15.02, "c": 7.473}, "sites": [["Ba", "8j", 0.2495, 0.3749, 0], ["In", "4a", 0, 0, 0.25], ["In", "8g", 0, 0.2487, 0.25], ["In", "8j", 0.1204, 0.6281, 0], ["Sn", "4b", 0.5, 0, 0.25], ["Sn", "8j", 0.1251, 0.1236, 0]], "relaxed_in": "r²SCAN", "starting_structure": "a calculated one from the Alexandria database"}, "ground_state": {"method": "r²SCAN", "program": "dft", "energy_above_hull_meV_per_atom": 26, "magnetic_order": "none"}, "notes_on_the_results": {"notes": ["By Löwdin's projections, Sn1's valence shell holds 1.45 s and 2.59 p electrons, of which the p orbital along the axis of Vzz holds 1.00 electrons, and the two across it 0.79 each on average; Sn2's valence shell holds 1.30 s and 2.76 p electrons, of which the p orbital along the axis of Vzz holds 0.93 electrons, and the two across it 0.91 each on average. These counts move charge from anions to cations, so they compare only between sites with like neighbours, and to about 0.03 electron. In our tests such counts followed large changes of a gradient, but not always those of about 10%. In a few test crystals an s electron was worth about +3.6 mm/s of shift, and a p electron −0.4."]}, "run_times": {"this_property": ["r²SCAN single point with electric field gradients, 2 runs (20 atoms): 26 s (288 k-points) and 32 s (192 k-points) on 16 vCPUs.", "r²SCAN single point (20 atoms, 160 k-points): 47 s on 16 vCPUs (Intel Xeon).", "Together these used 28 vCPU-minutes."]}}